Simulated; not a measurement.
{"formula": "BaMg2(PO4)2", "space_group": "P-3", "property": "point defect", "of": {"defect": "Mg vacancy"}, "method": {"name": "r²SCAN supercell at one k-point, searched from several starting structures in PBEsol, corrected for its size, and set against HSE06's band edges", "program": "VASP 6.6.1, with our DFT code for the band edges and the permittivity, and pydefect 0.10.1 for the correction"}, "notes": ["Charges from +2 to −2 were calculated, in a supercell of 52 atoms whose images lie 9.7 Å apart. There, at one mean-value k-point, away from Γ, VASP relaxed 23 defect structures with PBEsol, and then, with r²SCAN, the best at each charge that the defect held. A relaxation stops, often at its first step in the second functional, once it is predicted to gain under 4 meV more in the first or 8 meV in the second, and that gain is counted. One that runs out of steps may have up to 50 meV left. The size correction (after Kumagai and Oba) uses a static permittivity of 5.5 to 9.2 by axis.", "Each charge's spin was chosen at a k-point that splits degenerate levels, and in PBEsol unless another came close there, so a higher one may be the true one.", "The remaining notes are on the crystal's structure and ground state.", "The gap in r²SCAN is typically 20 to 30% too narrow, by our tests."], "caution": "Some of these results are doubtful; see the notes after them.", "values": {"stable_charges": null, "transition_levels": null, "formation_energy_with_fermi_level_at_valence_band_top_eV": null, "formation_energy_with_fermi_level_in_mid_gap_eV": null}, "structure": {"cell": {"a": 5.338, "c": 8.069}, "sites": [["Ba", "1a", 0, 0, 0], ["Mg", "2d", "1/3", "2/3", 0.3099], ["P", "2d", "1/3", "2/3", 0.7309], ["O", "2d", "1/3", "2/3", 0.5435], ["O", "6g", 0.0337, 0.438, 0.7984]], "relaxed_in": "r²SCAN", "starting_structure": "a calculated one, made by putting other elements into a structure from the Materials Project or the Crystallography Open Database and relaxing it with the learned potential PET-OMat"}, "ground_state": {"method": "r²SCAN", "program": "our DFT code", "energy_above_hull_meV_per_atom": 26, "magnetic_order": "none"}, "notes_on_the_results": {"notes": ["The band edges are HSE06's, by our DFT code, 6.6 eV apart. Aligned by the mean electrostatic potential, HSE06's valence-band top lies 0.84 eV below r²SCAN's, and its conduction-band bottom 0.31 eV above r²SCAN's, whose gap is 5.48 eV with the supercell's settings. Unless it is said below, a deep level stays put while those edges move, so its depth changes by that edge's shift.", "The defect's levels aren't settled, since at a charge of +2, 0, −1 and −2 the whole cell rearranged. Started from the same rearrangement, the perfect supercell gains nothing that matters in PBEsol, so the rearrangement is the defect's own, and reaches too far for this cell.", "The study goes on without counting those runs of the defect, so none of the numbers below is settled. That leaves no calculated state at a charge of +2 and −2, though one there may be stable. It may lie far lower, so any formation energy below may be far too high, and any charge beyond those that were calculated is a guess. As the Fermi level rises through the gap, the defect's charge goes from +1 to 0, then −1. (+1/0) lies 0.93 eV above the valence-band top and 5.71 eV below the conduction-band bottom. (0/−1) lies 1.55 eV above the valence-band top and 5.08 eV below the conduction-band bottom.", "At a charge of −1, with one unpaired electron and 58% of the atoms' spin on one O, its 4 nearest O (at first 1.89 to 1.95 Å away) move by 0.1 to 0.3 Å outwards. At a charge of 0, with two unpaired electrons and 34% of the atoms' spin on one O, its 4 nearest O (at first 1.89 to 1.95 Å away) move by 0.1 to 0.3 Å outwards. At a charge of +1, with three unpaired electrons and 52% of the atoms' spin on three O, its 4 nearest O (at first 1.89 to 1.95 Å away) move by up to 0.2 Å outwards.", "Formation energy, not settled: 2.82 eV with the Fermi level in mid-gap (3.66 eV at the valence-band top and −0.50 eV at the conduction-band bottom), under the conditions of growth that favour the defect most, with a chemical potential, counted from the element at 0 K, of −5.35 eV for Mg, in equilibrium with O₂ gas at 1000 K and 1 bar, solid Mg₃(PO₄)₂ from the Materials Project, solid Ba₂Mg(PO₄)₂ from the Materials Project and solid BaMgP₂O₇ from the Materials Project. Under the conditions that favour it least, it costs 3.24 eV more. Where the energy is below zero, the defect would form until it had moved the Fermi level. These energies put the crystal 14 meV per atom above its competing phases of other formulas, which is within the functional's error, so it is taken as level with them, which narrows the chemical potentials' range or fixes them.", "At a charge of 0 the defect can capture an electron from the conduction-band bottom, which frees 5.08 eV. Its luminescence isn't settled, since its levels aren't, so these numbers are only for information. The atoms then move, by 2.0 amu^½ Å in mass-weighted distance, and give 0.69 eV to phonons, so the emission peaks at 4.39 eV. Of that relaxation, 0.53 eV is the correction for the cell's size, mostly for the ions' polarisation beyond it. The motion and its forces are only those within the cell. By the forces that set off that motion, the phonons' mean energy is 78 meV, and so the Huang–Rhys factor is 8.9. That makes the band 0.55 eV wide at half its height in the cold, and 0.57 eV at 300 K. The two states' parabolas cross 7.0 eV up, which is the classical barrier to capture without light. Any error in HSE06's gap passes into these energies.", "At a charge of +2, +1, 0, −1 and −2 at least one starting structure didn't settle, or rearranged the whole cell, and is left out. At a charge of 0 or above, the vacancy's holes can bond the anions around it in many ways. So further starting structures brought those anions together, or moved one towards the empty site. The most promising new structures, if any, were also relaxed in r²SCAN, and count where it finds them clearly lower. A still lower one isn't ruled out.", "These further numbers aren't settled. States at a charge of +2, 0, −1 and −2 aren't counted, since the whole cell rearranged. If they are counted, then by r²SCAN's own states, at +2, +1, 0, −1 and −2, (+2/+1) lies 0.59 eV above the valence-band top, (+1/0) lies 0.60 eV above the valence-band top, (0/−1) lies 1.23 eV above the valence-band top and (−1/−2) lies 2.07 eV above the valence-band top. The formation energy in mid-gap is then 0.92 eV, under the conditions of growth that favour the defect most.", "The remaining notes are on the crystal's structure and ground state.", "The crystal lies 26 meV per atom above another structure of this formula, one from OQMD in space group R-3."], "on_the_method": {"known_error": "This sort of defect wasn't checked systematically, but donors' levels deeper than 0.1 eV were 0.4 eV from measured ones on average, and anion vacancies' 0.6 eV; formation energies were 0.5 eV off for Schottky and Frenkel pairs, nearly all in halides, and a like calculation of neutral oxygen vacancies was 0.8 eV off."}}, "run_times": {"this_property": ["Our DFT code, r²SCAN single point (13 atoms, 48 k-points): 6 s on 4 vCPUs (Intel Xeon).", "Our DFT code, HSE06 single point with band energies (13 atoms, 24 k-points, bands at 2 k-points): 26 s on 16 vCPUs (AMD EPYC).", "Our DFT code, r²SCAN single point with band energies (13 atoms, 144 k-points, bands at 4 k-points): 10 s on 4 vCPUs (Intel Xeon).", "Our DFT code, r²SCAN DFPT Γ-point phonons, permittivity and Born charges with their ground state (13 atoms, 48 k-points, further k-points of its own for the field's response): 20 s on 16 vCPUs (AMD EPYC).", "pydefect, finite-size charge corrections, 25 runs: 2 to 3 s each on 4 vCPUs (AMD EPYC), summing to 70 s.", "Its runs, timed or not, include those on the perfect crystal, and any on an element, but not those behind its hull of competing phases."]}}